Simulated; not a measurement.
{"formula": "NdClF2", "space_group": "Cmcm", "property": "effective masses", "method": {"name": "r²SCAN without spin–orbit coupling or phonons, as the bare bands' conductivity masses, averaged over each edge's carriers at 300 K", "program": "Our DFT code and BoltzTraP2 26.3.1", "known_error": "We have no test with 4f electrons in the core, and in our tests against HSE06 with spin–orbit coupling, r²SCAN's mean masses were 8% off for the electrons of 12 semiconductors and 13% off for the holes of nine, which were mostly too light."}, "notes": ["A carrier's mass is the harmonic mean over directions.", "The distance to the next band is the least at one k-point, among the states within 0.1 eV of the edge.", "Real 4f levels, which are left out, can lie within the gap, and then take the place of a band edge.", "Coordinates of k are in the reciprocal axes of the conventional cell.", "The remaining notes are on the crystal's structure and ground state.", "Nd is calculated as trivalent, with its 4f electrons held in the core, so their moment and levels are left out. Its PAW file is pslibrary's, regenerated with an added f projector that was set by agreement with VASP.", "The gap in r²SCAN is usually too narrow, but the 4f levels that are left out, above all Pr's and Tb's, can really lie inside a wide gap, and make the real one narrower still."], "values": {"electron_mass_mₑ": 0.94, "electron_masses_by_direction_mₑ": {"along a": 0.67, "along b": 0.84, "along c": 1.9}, "electron_density_of_states_mass_mₑ": 1.0, "effective_density_of_conduction_states_at_300_K_per_cm3": 2.5e+19, "conduction_bottom_at": "zone-boundary point k = (0, 1, 0)", "distance_to_the_next_conduction_band_eV": 0.41, "hole_mass_mₑ": 2.6, "hole_masses_by_direction_mₑ": {"along c": 0.95, "along b": 14, "along a": 47}, "hole_density_of_states_mass_mₑ": 8.9, "effective_density_of_valence_states_at_300_K_per_cm3": 6.7e+20, "valence_top_at": "near k = (0.32, 0, 0)", "distance_to_the_next_valence_band_eV": 0.53}, "structure": {"cell": {"a": 3.913, "b": 10.119, "c": 7.07}, "sites": [["Nd", "4c", 0, 0.2351, 0.25], ["Cl", "4c", 0, 0.9513, 0.25], ["F", "8f", 0, 0.32, 0.5659]], "relaxed_in": "r²SCAN", "starting_structure": "a calculated one from the Open Quantum Materials Database"}, "ground_state": {"method": "r²SCAN", "program": "our DFT code", "energy_above_hull_meV_per_atom": 0, "magnetic_order_without_4f_moments": "none"}, "run_times": {"this_property": ["Our DFT code, r²SCAN single point with band energies, 2 runs (8 atoms, 72 k-points): 5 s (bands at 1 k-point) and 17 s (bands at 83 k-points) on 4 vCPUs (Intel Xeon).", "Our DFT code, r²SCAN single point with band energies, 4 runs (8 atoms, 72 k-points): from 3 s (bands at 287 k-points) to 11 s (bands at 253 k-points) on 16 vCPUs, summing to 26 s.", "BoltzTraP2, band interpolation and Boltzmann transport (8 atoms, 3 bands, 583 irreducible k-points): 6 s on 4 vCPUs (AMD EPYC).", "Together these used 8.8 vCPU-minutes."]}}